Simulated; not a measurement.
{"formula": "Ti2GaSb3", "space_group": "P-4m2", "property": "optical response and colour of a metal", "method": {"name": "r²SCAN", "program": "dft", "known_error": "In our tests on 21 metals, its reflectance near 633 nm missed the measured one by 4 percentage points in the median, but by 19 to 28 in copper, TiN and AuAl₂, and in an earlier test by 38 in VN."}, "notes": ["The spectrum is that of independent particles, without local fields or spin–orbit coupling. The free electrons' damping isn't calculated, but taken as 0.1 eV. The transitions between bands are smeared by 0.1 eV, and their lifetimes, which would smooth peaks and dips, are left out.", "A reflectance is a flat surface's at normal incidence, and the colour is that of its mirror reflection in daylight. They and ε are means over polarisations. The film is free-standing and has that mean ε, and the sunlight is AM1.5G. The sphere is far smaller than the wavelength, and a value for a range is a mean over photon energy.", "The lowest plasmon is taken as the first energy at which ε₁ rises through zero with an ε₂ under 2, or under 5 if that zero is sharp. The strongest peak of energy loss can lie far higher. Over 8 eV ε₁ often grazes zero, so the plasmon can be many eV wide, and another zero could have counted. Its energy hasn't been tested against measurement."], "values": {"unscreened_plasma_energy_of_free_electrons_eV": 3.55, "least_unscreened_plasma_energy_over_polarisations_eV": 1.7, "polarisation_of_plasmon_and_onset": "across c", "lowest_plasmon_eV": 16.86, "interband_onset_eV": null, "reflectance_percent": {"450 nm": 55, "550 nm": 51, "633 nm": 52, "650 nm": 52}, "permittivity_at_633_nm": {"ε1": 17, "ε2": 24}, "interband_ε2": {"0.5 eV": 30, "0.75 eV": 28, "1 eV": 18, "1.25 eV": 15, "1.5 eV": 14, "2 eV": 24, "3 eV": 29, "5 eV": 12}, "colour_CIELAB": {"L*": 77, "a*": 1, "b*": -4, "C*": 4}, "sunlight_absorbed_by_an_opaque_piece_percent": 48, "daylight_through_a_10_nm_film_percent": 17, "width_of_hyperbolic_range_eV": 0.0, "absorption_of_a_small_sphere_in_water_um2_per_um3": {"400 to 700 nm": 7.3, "700 to 1350 nm": 4.3}, "mean_interband_ε2_from_800_to_2500_nm": 21}, "structure": {"cell": {"a": 3.819, "c": 8.346}, "sites": [["Ti", "2g", 0, 0.5, 0.2587], ["Ga", "1a", 0, 0, 0], ["Sb", "1b", 0.5, 0.5, 0], ["Sb", "2g", 0, 0.5, 0.6169]], "relaxed_in": "r²SCAN", "starting_structure": "a calculated one, made by putting other elements into a structure from the Materials Project or the Crystallography Open Database and relaxing it with the learned potential PET-OMat"}, "ground_state": {"method": "r²SCAN", "program": "dft", "energy_above_hull_meV_per_atom": 40, "magnetic_order": "none"}, "notes_on_the_results": {"notes": ["The free electrons' plasma energy is 3.55 eV (4.2 across c and 1.7 along c). The plasmon is given for light polarised across c, where the crystal conducts best. That polarisation's ε₁ first rises through zero at 1.01 eV, but with an ε₂ of 19 that is too damped to count as a plasmon. The lowest zero that is sharp, or has little loss, is the plasmon at 16.86 eV.", "Up to 8 eV, the mean ε₂ of the transitions between bands has a local peak of 29 at 2.9 eV. For light polarised across c, the ε₂ of the transitions between bands is already over 1 at 0.3 eV, the lowest energy that is looked at, so no onset is given. A clear window, in which it stays under 1 just above the plasmon, is looked for only where the plasmon lies under 5 eV.", "At 633 nm, depending on the polarisation, it reflects 50% across c and 55% along c, a contrast of 4 points by the unrounded values.", "Between 0.5 and 5 eV, a small sphere of it in water absorbs with its most prominent peak at 1.12 eV, where its cross-section for each volume is 4.9 μm² per μm³ and ε is 4.4 + 18i for the polarisation that absorbs most. By 5 eV that cross-section has risen further, to 41. The sphere's plasmon needs ε₁ near −3.5 and a small ε₂.", "From 0.3 eV, the lowest energy that is looked at, to 1.01 eV, ε₁ is negative for one polarisation and positive for another, and that is the widest of several such stretches. But to count as hyperbolic it has to be larger in size than ε₂ in both, and no such range is 0.05 eV wide. Within that stretch it comes nearest at 0.51 eV, where ε is −29 + 43i across c and 21 + 31i along c."]}, "run_times": {"this_property": ["r²SCAN single point with independent-particle optics (6 atoms, 486 k-points, 88 bands, k·p interpolation between the k-points): 67 s on 4 vCPUs (AMD EPYC)."]}}